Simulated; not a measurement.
{"formula": "HoHO", "space_group": "F-43m", "property": "infrared spectrum", "method": {"name": "r²SCAN, from the harmonic vibrations at Γ and the Born charges", "program": "our DFT code", "known_error": "In our tests of r²SCAN on 200 measured infrared and Raman lines of 41 crystals, half of the frequencies were within 1.6% and nine in ten within 7%, soft ones worst, but no intensity was compared with a measurement; none of those tests used our PAW files with 4f in the core."}, "notes": ["By symmetry, the optical modes are 2T2, seen in both Raman and infrared spectra.", "Only a few kinds of bond are examined in naming a mode's motion, so it may also stretch others.", "The lines are at their harmonic, transverse frequencies. Stability away from Γ wasn't calculated. Intensities are areas, averaged over directions and for a mole of the formula as it's written. A relative one has the largest as 100. Only the main shares of the kinetic energy are given.", "The remaining notes are on the crystal's structure and ground state.", "Ho is calculated as trivalent, with its 4f electrons held in the core, so their moment and levels are left out. Its PAW file is pslibrary's, regenerated with an added f projector that was set by agreement with VASP.", "The gap in r²SCAN is usually too narrow, but the 4f levels that are left out, above all Pr's and Tb's, can really lie inside a wide gap, and make the real one narrower still."], "caution": "Some of these results are doubtful; see the notes after them.", "values": {"infrared_active_lines": 2, "strongest_line_cm-1": 336, "its_intensity_km_per_mol": 2280, "total_intensity_km_per_mol": 4316, "highest_polar_longitudinal_frequency_cm-1": 1231, "lines": [{"frequency_cm-1": 336, "symmetry": "T2", "relative_intensity": 100, "raman_active": true, "kinetic_energy": "O 88%", "motion": "stretches Ho–O"}, {"frequency_cm-1": 1119, "symmetry": "T2", "relative_intensity": 89, "raman_active": true, "kinetic_energy": "H 97%", "motion": "stretches Ho–H"}]}, "structure": {"cell": {"a": 5.232}, "sites": [["Ho", "4a", 0, 0, 0], ["O", "4c", 0.25, 0.25, 0.25], ["H", "4d", 0.75, 0.75, 0.75]], "relaxed_in": "r²SCAN", "starting_structure": "a calculated one from the Open Quantum Materials Database"}, "ground_state": {"method": "r²SCAN", "program": "our DFT code", "energy_above_hull_meV_per_atom": 0, "magnetic_order_without_4f_moments": "none"}, "notes_on_the_results": {"notes": ["The second strongest line, at 1119 cm⁻¹, is 89% as strong as the strongest, so a small error could make them change places.", "The Born charges, as means over directions and each element's atoms, are 3.71 for Ho, −2.75 for O and −0.96 for H. A flat surface's strongest phonon polariton, at which the permittivity is −1, lies at 1208 cm⁻¹, and most of its motion is that of lines of higher frequency than the one at 336 cm⁻¹."]}, "run_times": {"this_property": ["Our DFT code, r²SCAN DFPT Γ-point phonons, permittivity and Born charges with their ground state (3 atoms, 6×6×6 k-mesh, 6×6×6 k-mesh for the field's response in a reduced basis, 10×10×10 k-mesh for the sum of the electric susceptibility): 23 s on 4 vCPUs (AMD EPYC)."]}}